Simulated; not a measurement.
{"formula": "YCo(CN)6", "space_group": "P6_3/mmc", "property": "surface energy and band edges", "of": {"face": "(0 0 0 1)", "terminations": ["half a plane of Co, with 3 C at 1.08 Å beneath it as cut", "half a plane of Co, with 3 C at 1.08 Å beneath it as cut"]}, "method": {"name": "r²SCAN on a slab, with HSE06 for the band edges that are marked so", "program": "dft", "known_error": "In our tests on ten faces, ionisation energies were on average 0.4 eV off in HSE06 and 0.8 in r²SCAN, and up to 1.1 and 1.7 too low (MgO), and seven faces' affinities 0.3 and 0.4 eV off on average, and up to 0.9 and 1.2; the surface energy is untested."}, "notes": ["The slab has no spin, so any moment that Co would take up at the face is left out.", "The band edges are the crystal's own, and leave out the face's states in the gap, which either side may hold.", "The cut leaves half of one plane on each side, and a face that ends in a whole plane can have very different values.", "The cut breaks 6.3 Co–C (1.87 Å) bonds per nm², for the two new faces together.", "The slab's two sides end in the same planes, but their atoms may lie differently, so its energy and stress are their means, and any pair of numbers has one for each.", "The slab is bare and stoichiometric. A learned potential (PET-OMat) chose its cut and starting positions, from which r²SCAN relaxed it, with its middle held. A reconstruction may have been missed.", "The remaining notes are on the crystal's structure and ground state.", "The gap in r²SCAN is typically 20 to 30% too narrow, by our tests.", "r²SCAN puts the magnetic metals Cr, Fe and Co too low in energy beside many of their compounds, so this crystal's energy above the hull may be too high."], "caution": "Some of these results are doubtful; see the notes after them.", "structure": {"cell": {"a": 7.413, "c": 13.001}, "sites": [["Y", "2c", "1/3", "2/3", 0.25], ["Co", "2a", 0, 0, 0], ["C", "12k", 0.1183, 0.2366, 0.0833], ["N", "12k", 0.191, 0.382, 0.136]], "relaxed_in": "r²SCAN", "starting_structure": "a calculated one from the Materials Cloud three-dimensional crystals database, as copied in the data set Massive Atomic Diversity", "slab": {"atoms": 112, "thickness_A": 26.0, "surface_cell": {"a": 7.41, "b": 12.84, "gamma": 90.0}}}, "values": {"mean_surface_energy_J_per_m2": 0.89, "ionisation_energy_eV": [7.49, 7.45], "electron_affinity_eV": [2.77, 2.73], "ionisation_energy_hse06_eV": [8.63, 8.6], "electron_affinity_hse06_eV": [2.53, 2.51], "filled_surface_states_above_valence_top_eV": 2.79, "empty_surface_states_below_conduction_bottom_eV": 1.67, "mean_tensile_surface_stress_averaged_over_directions_N_per_m": 0.2, "outer_atoms_move_out_from_slab_middle_A": [{"Co": -0.83}, {"Co": -0.61}]}, "ground_state": {"method": "r²SCAN", "program": "dft", "energy_above_hull_meV_per_atom": 235, "magnetic_order": "none"}, "notes_on_the_results": {"notes": ["Relaxing moves C atoms by up to 1.3 Å, so the values are of a face that has rearranged, and may no longer end as it was cut.", "The band edges in HSE06 rest on its gap for the crystal, of 6.09 eV. If this gap lies between the filled and the empty d levels of Co, HSE06 may overstate it, since in pyrite it sets such levels over 1 eV farther apart than GW does (Zhang and Jiang, 2021, Front. Chem. 9, 747972)."]}, "run_times": {"this_property": ["The learned potential PET-OMat, first guess at the structure, which DFT may not use (28 atoms): 8 s on 4 vCPUs (Intel Xeon).", "The learned potential PET-OMat, screening and relaxations of candidate slabs, 4 runs: from 3.8 min (at most 128 atoms, 1 face) to 13 min (at most 128 atoms, 11 faces) on 16 vCPUs (AMD EPYC), summing to 28 min.", "r²SCAN relaxation in a fixed cell, 2 runs (84 atoms, cell with vacuum): 6 s (4 k-points, 8 steps) and 6 s (9 k-points, 7 steps) on one H100 GPU.", "r²SCAN relaxation in a fixed cell, 4 runs (cell with vacuum): from 41 s (84 atoms, 6 k-points, 7 steps) to 2.4 min (112 atoms, 6 k-points, 8 steps) on 16 vCPUs (AMD EPYC), summing to 6.1 min.", "r²SCAN relaxation in a fixed cell (56 atoms, 6 k-points, cell with vacuum, 6 steps): 56 s on 4 vCPUs (Intel Xeon 6975P-C).", "r²SCAN single point (84 atoms, 25 k-points, cell with vacuum): 5 s on one H100 GPU.", "r²SCAN single point, 4 runs: from 15 s (28 atoms, 24 k-points) to 1.8 min (28 atoms, 450 k-points) on 4 vCPUs, summing to 3.8 min.", "r²SCAN single point, 7 runs: from 19 s (56 atoms, 36 k-points) to 2.1 min (112 atoms, 12 k-points, cell with vacuum) on 16 vCPUs, summing to 6.7 min.", "r²SCAN single point with band energies, 3 runs (cell with vacuum): from 56 s (84 atoms, 6 k-points, bands at 14 k-points) to 3.8 min (112 atoms, 12 k-points, bands at 17 k-points) on 16 vCPUs (AMD EPYC), summing to 8.2 min.", "r²SCAN single point with band energies (28 atoms, 18 k-points, bands at 1 k-point): 14 s on 4 vCPUs (AMD EPYC).", "HSE06 single point with band energies (28 atoms, 18 k-points, bands at 1 k-point): 17 s on 16 vCPUs (AMD EPYC 9R45).", "HSE06 single point, 3 runs (cell with vacuum): from 39 s (56 atoms, 2 k-points) to 8.4 min (84 atoms, 4 k-points) on 16 vCPUs (AMD EPYC), summing to 12 min.", "Together these used 17 vCPU-hours and 16 s of an H100.", "These runs were for 3 cuts of its faces together."]}}